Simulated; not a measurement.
{"material": "amorphous Sn₆₃Zn₂₀Al₁₇ oxide", "nominal_atomic_percent": {"Al": 6.26, "O": 63.17, "Sn": 23.2, "Zn": 7.37}, "how_its_cells_were_made": "The learned potential PET-MAD-S 1.6 cooled 6 melts of about 99 atoms (starting temperature 3400 to 3600 K) at 74 to 79 K/ps, with its pressure corrected to DFT's, to 45% of their starting temperature, and then to 300 K in a few ps. VASP, in r²SCAN+rVV10 without spin, then relaxed each glass's atoms and volume at 0 K. Springs kept the hot anions from pairing. So fast a quench leaves more disorder than a real glass has, and the composition may really crystallise or unmix.", "cell": "Number 3 of 6. One cell's values scatter about the glass's.", "atoms_in_the_cell": {"Al": 6, "O": 62, "Sn": 23, "Zn": 7}, "structure": {"method": "A learned potential's quench, last relaxed in r²SCAN+rVV10 by our DFT code.", "cubic_cell_side_angstrom": 10.577, "positions_angstrom": {"Al": [[2.26, 9.67, 4.91], [7.53, 2.48, 2.19], [3.27, 8.87, 10.31], [0.3, 4.37, 8.29], [7.33, 7.98, 8.71], [2.11, 0.57, 0.17]], "O": [[3.05, 2.17, 0.59], [5.92, 2.72, 1.52], [6.92, 3.36, 3.71], [0.5, 8.63, 8.83], [0.75, 1.31, 1.19], [1.35, 6.9, 0.7], [6.49, 6.43, 9.37], [3.9, 10.54, 10.21], [2.78, 2.65, 7.4], [6.97, 1.07, 7.78], [3.17, 7.82, 8.81], [4.34, 7.86, 0.65], [9.4, 0.85, 4.65], [0.43, 1.39, 6.84], [7.12, 8.41, 1.73], [1.13, 9.54, 3.62], [8.23, 6.28, 5.2], [8.33, 0.9, 2.23], [8.7, 3.42, 1.32], [1.55, 0.56, 9.09], [5.77, 7.68, 3.96], [9.69, 4.13, 4.17], [6.25, 10.49, 5.35], [4.68, 4.98, 4.63], [3.86, 8.94, 5.08], [0.19, 7.25, 6.04], [8.82, 6.9, 8.18], [0.81, 1.86, 3.61], [1.24, 3.36, 9.4], [1.87, 3.88, 4.76], [8.51, 2.6, 6.12], [5.05, 2.43, 9.12], [6.89, 4.53, 7.02], [2.81, 0.75, 5.2], [5.78, 8.98, 8.75], [4.07, 4.67, 7.69], [9.19, 9.83, 7.11], [3.68, 5.23, 10.09], [6.48, 0.33, 0.23], [0.59, 3.96, 1.38], [1.75, 9.39, 6.58], [9.83, 9.31, 1.72], [0.06, 4.34, 6.55], [8.48, 8.68, 9.87], [4.76, 7.15, 6.73], [7.84, 5.78, 2.61], [0.87, 6.01, 8.59], [3.86, 2.46, 3.36], [9.37, 3.92, 9.12], [5.07, 2.51, 5.77], [9.1, 6.13, 0.43], [4.24, 0.05, 7.44], [7.1, 8.25, 6.91], [2.44, 6.29, 5.9], [5.31, 5.72, 1.74], [3.1, 4.5, 2.23], [3.01, 7.24, 3.05], [9.28, 0.89, 10.04], [0.2, 6.4, 3.24], [4.76, 10.53, 2.78], [2.02, 9.5, 0.79], [8.7, 8.86, 4.52]], "Sn": [[2.01, 2.84, 2.33], [7.69, 7.53, 3.53], [5.08, 4.05, 2.78], [7.84, 4.32, 5.25], [4.6, 6.36, 8.61], [5.3, 9.09, 6.63], [2.27, 0.72, 7.25], [8.95, 7.94, 6.31], [3.54, 3.83, 5.91], [3.28, 3.36, 9.32], [10.27, 0.25, 2.94], [4.08, 6.92, 4.72], [0.67, 5.57, 4.99], [5.53, 0.41, 9.06], [4.68, 0.97, 4.5], [1.61, 7.58, 7.47], [10.28, 7.21, 9.9], [8.2, 10.04, 0.73], [3.26, 6.24, 1.28], [8.07, 0.58, 6.14], [10.51, 2.54, 5.34], [10.12, 2.65, 0.02], [9.68, 5.1, 2.12]], "Zn": [[10.24, 10.47, 8.65], [6.13, 2.83, 7.48], [1.12, 8.23, 2.15], [4.86, 1.11, 1.23], [5.15, 8.71, 2.29], [7.98, 5.12, 8.5], [6.93, 6.47, 0.86]]}}, "density": {"method": "The volume that VASP's r²SCAN+rVV10 gave after the learned potential's quench.", "known_error": "It was 4% from the measured density (root mean square) in 45 oxide glasses and dense films.", "g_per_cm3": 6.09}, "thermal_conductivity": {"method": "Calculated by the harmonic theory of Allen and Feldman, in r²SCAN+rVV10 without spin, by our plane-wave PAW DFT code. That relaxed the cell's atoms again at its volume, to 0.003 eV/Å, and found its force constants by perturbation theory, at 500 eV and Γ. They were interpolated to 4×4×4 wavevectors, with the long-ranged forces of the Born charges. A mode's diffusivity sums its couplings to the others by the heat flux, and we gave that sum's delta function a Gaussian's standard deviation of 1.2 meV, which is four spacings of the lower half of the modes. The modes have Bose–Einstein statistics, and the structure is frozen at every temperature. Anharmonicity, the long free paths of sound waves, any electrons' heat and a film's interfaces are left out.", "known_error": "It usually reads low, and it failed its check on films. For about 55 bulk oxide glasses at room temperature, it gave a median 0.8 of the measured value, and 0.65 to 1.1 for eight in ten. About a quarter of those were measured as diffusivities, which we multiplied by our own heat capacities. For 19 oxide and nitride films the median was 0.8 too, but that range was 0.5 to 1.6, and it predicted the changes between one laboratory's films no better than assuming none. In–Zn and In–Ga–Zn oxides read 0.45 to 0.75, and no oxide of Hf or Zr could be checked. Other temperatures are nearly unchecked, and the cold values can be much lower still, as Si₃N₄'s was at 100 K.", "at_300_k_w_per_m_k": 0.85, "along_x_y_and_z_at_300_k_w_per_m_k": [0.815, 0.865, 0.871], "by_temperature_w_per_m_k": {"100 K": 0.445, "150 K": 0.604, "200 K": 0.715, "250 K": 0.794, "300 K": 0.85, "400 K": 0.92, "500 K": 0.958, "600 K": 0.981}}, "dielectric_response": {"method": "Perturbation theory in r²SCAN+rVV10 by our DFT code, on a shifted 2×2×2 mesh, with the ions' part from the harmonic modes at Γ. One soft mode can dominate that part in a cell.", "known_error": "These weren't themselves checked against measurements. In 356 oxide cells both constants were a median 2% above those of a method in VASP, whose static constant erred by about 25% against measured oxides. That one was 1.6 to 1.8 times too high for five of nine films with much La or Zr, and only 0.4 to 0.6 of the four highest measured constants, those of Nb₂O₅, SrTa₂O₆, LaLuO₃ and a bismuth borate.", "electronic_dielectric_constant": 4.11, "static_dielectric_constant": 13.8, "mean_born_charges_e": {"Al": 2.8, "O": -2.05, "Sn": 4.1, "Zn": 2.31}}, "run_times": ["r²SCAN+rVV10 relaxation, perturbation theory with a field and Allen–Feldman sums in our DFT code (98 atoms): 616 s on 16 vCPUs (AMD EPYC)."]}